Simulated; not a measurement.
{"formula": "CsCeO(AsO4)", "space_group": "C2/c", "property": "electric field gradients and quadrupole couplings", "method": {"name": "r²SCAN", "program": "dft", "known_error": "In our tests on 74 crystals, 83 quadrupole couplings of various elements lay typically 10% from the measured ones, and within 25% four times in five, though small ones can be far off."}, "notes": ["The gradients are for atoms at rest. Vzz is the tensor's principal value of largest size. A coupling is the size of eQVzz/h, for the isotope's tabulated quadrupole moment Q (Stone, IAEA, INDC(NDS)-0833, 2021). A site's number counts its element's sites in the structure's order.", "Spin–orbit coupling is left out, which can move the gradients at and beside Ce. In our tests it moved some heavy elements' by next to nothing, and Bi's in Bi₂Se₃ by over half.", "The remaining notes are on the crystal's structure and ground state.", "The gap in r²SCAN is typically 20 to 30% too narrow, by our tests."], "values": {"sites": {"Cs": {"Vzz_1e21_V_per_m2": -8.67, "asymmetry": 0.62, "isotope": "133Cs", "quadrupole_coupling_size_MHz": 0.719, "highest_NQR_line_MHz": 0.148}, "Ce": {"Vzz_1e21_V_per_m2": 27.6, "asymmetry": 0.58}, "As": {"Vzz_1e21_V_per_m2": 1.47, "asymmetry": 0.6, "Vzz_axis": "at 78° to its shortest bond (to O)", "isotope": "75As", "quadrupole_coupling_size_MHz": 11.1, "highest_NQR_line_MHz": 5.86}, "O1": {"Vzz_1e21_V_per_m2": 2.17, "asymmetry": 0.33, "isotope": "17O", "quadrupole_coupling_size_MHz": 1.34, "highest_NQR_line_MHz": 0.395}, "O2": {"Vzz_1e21_V_per_m2": 12.8, "asymmetry": 0.07, "isotope": "17O", "quadrupole_coupling_size_MHz": 7.94, "highest_NQR_line_MHz": 2.38}, "O3": {"Vzz_1e21_V_per_m2": 13.2, "asymmetry": 0.07, "isotope": "17O", "quadrupole_coupling_size_MHz": 8.2, "highest_NQR_line_MHz": 2.46}}}, "structure": {"cell": {"a": 7.643, "b": 10.312, "c": 8.081, "beta": 115.36}, "sites": [["Cs", "4e", 0, 0.3372, 0.25], ["Ce", "4a", 0, 0, 0], ["As", "4e", 0, 0.6933, 0.25], ["O", "4e", 0, 0.0539, 0.25], ["O", "8f", 0.0746, 0.2103, 0.6216], ["O", "8f", 0.1851, 0.4036, 0.8862]], "relaxed_in": "r²SCAN", "starting_structure": "a calculated one from the Alexandria database"}, "ground_state": {"method": "r²SCAN", "program": "dft", "energy_above_hull_meV_per_atom": 54, "magnetic_order": "none"}, "notes_on_the_results": {"notes": ["By Löwdin's projections, As's p orbital along the axis of Vzz holds 0.67 electrons, and the two across it 0.66 each on average. These counts move charge from anions to cations, so they compare only between sites with like neighbours, and to about 0.03 electron. In our tests an imbalance of under 0.2 electron followed the gradient poorly."]}, "run_times": {"this_property": ["r²SCAN single point with electric field gradients (16 atoms, 150 k-points): 29 s on 16 vCPUs (Intel Xeon).", "r²SCAN single point (16 atoms, 150 k-points): 43 s on 16 vCPUs (Intel Xeon).", "Together these used 19 vCPU-minutes."]}}